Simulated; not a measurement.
{"formula": "Li3TaO4", "space_group": "P2/c", "property": "electric field gradients and quadrupole couplings", "method": {"name": "r²SCAN", "program": "dft", "known_error": "In our tests on 74 crystals, 83 quadrupole couplings of various elements lay typically 10% from the measured ones, and within 25% four times in five, though small ones can be far off."}, "notes": ["The gradients are for atoms at rest. Vzz is the tensor's principal value of largest size. A coupling is the size of eQVzz/h, for the isotope's tabulated quadrupole moment Q (Stone, IAEA, INDC(NDS)-0833, 2021). A site's number counts its element's sites in the structure's order.", "Spin–orbit coupling is left out, which can move the gradients at and beside Ta. In our tests it moved some heavy elements' by next to nothing, and Bi's in Bi₂Se₃ by over half.", "The remaining notes are on the crystal's structure and ground state.", "In a wide-gap oxide of Ti, V, Nb, Ta, Mo or W, the gap in r²SCAN is typically 0 to 15% below the measured edge of absorption, by our tests."], "caution": "Some of these results are doubtful; see the notes after them.", "structure": {"cell": {"a": 6.007, "b": 5.984, "c": 12.772, "beta": 103.52}, "sites": [["Li", "2e", 0, 0.109, 0.25], ["Li", "2e", 0, 0.6668, 0.25], ["Li", "2f", 0.5, 0.6201, 0.25], ["Li", "4g", 0.125, 0.1252, 0.5828], ["Li", "4g", 0.1738, 0.3767, 0.0915], ["Li", "4g", 0.3248, 0.1249, 0.9245], ["Ta", "2f", 0.5, 0.0903, 0.25], ["Ta", "4g", 0.3008, 0.3773, 0.4164], ["O", "4g", 0.0928, 0.386, 0.9119], ["O", "4g", 0.0964, 0.1393, 0.4207], ["O", "4g", 0.2595, 0.1136, 0.7451], ["O", "4g", 0.2711, 0.3611, 0.2583], ["O", "4g", 0.4291, 0.3879, 0.5746], ["O", "4g", 0.4353, 0.1412, 0.0919]], "relaxed_in": "r²SCAN", "starting_structure": "a calculated one from the Materials Project"}, "values": {"sites": {"Li1": {"Vzz_1e21_V_per_m2": -0.037, "asymmetry": 0.2, "Vzz_axis": "at 60° to its shortest bond (to O)", "isotope": "7Li", "quadrupole_coupling_size_MHz": 0.036, "highest_NQR_line_MHz": 0.018}, "Li2": {"Vzz_1e21_V_per_m2": -0.104, "asymmetry": 0.95, "Vzz_axis": "at 14° to its shortest bond (to O)", "isotope": "7Li", "quadrupole_coupling_size_MHz": 0.101, "highest_NQR_line_MHz": 0.057}, "Li3": {"Vzz_1e21_V_per_m2": -0.053, "asymmetry": 0.76, "Vzz_axis": "at 50° to its shortest bond (to O)", "isotope": "7Li", "quadrupole_coupling_size_MHz": 0.051, "highest_NQR_line_MHz": 0.028}, "Li4": {"Vzz_1e21_V_per_m2": -0.102, "asymmetry": 0.7, "Vzz_axis": "at 13° to its shortest bond (to O)", "isotope": "7Li", "quadrupole_coupling_size_MHz": 0.099, "highest_NQR_line_MHz": 0.053}, "Li5": {"Vzz_1e21_V_per_m2": -0.045, "asymmetry": 0.57, "Vzz_axis": "at 63° to its shortest bond (to O)", "isotope": "7Li", "quadrupole_coupling_size_MHz": 0.044, "highest_NQR_line_MHz": 0.023}, "Li6": {"Vzz_1e21_V_per_m2": 0.032, "asymmetry": 0.27, "Vzz_axis": "at 52° to its shortest bond (to O)", "isotope": "7Li", "quadrupole_coupling_size_MHz": 0.031, "highest_NQR_line_MHz": 0.016}, "Ta1": {"Vzz_1e21_V_per_m2": 7.46, "asymmetry": 0.5, "isotope": "181Ta", "quadrupole_coupling_size_MHz": 572, "highest_NQR_line_MHz": 119}, "Ta2": {"Vzz_1e21_V_per_m2": 5.99, "asymmetry": 0.7, "isotope": "181Ta", "quadrupole_coupling_size_MHz": 459, "highest_NQR_line_MHz": 93.2}, "O1": {"Vzz_1e21_V_per_m2": -1.29, "asymmetry": 0.52, "isotope": "17O", "quadrupole_coupling_size_MHz": 0.798, "highest_NQR_line_MHz": 0.228}, "O2": {"Vzz_1e21_V_per_m2": -1.15, "asymmetry": 0.39, "isotope": "17O", "quadrupole_coupling_size_MHz": 0.714, "highest_NQR_line_MHz": 0.208}, "O3": {"Vzz_1e21_V_per_m2": -1.24, "asymmetry": 0.38, "isotope": "17O", "quadrupole_coupling_size_MHz": 0.769, "highest_NQR_line_MHz": 0.224}, "O4": {"Vzz_1e21_V_per_m2": -1.01, "asymmetry": 0.59, "isotope": "17O", "quadrupole_coupling_size_MHz": 0.626, "highest_NQR_line_MHz": 0.177}, "O5": {"Vzz_1e21_V_per_m2": -1.09, "asymmetry": 0.42, "isotope": "17O", "quadrupole_coupling_size_MHz": 0.673, "highest_NQR_line_MHz": 0.196}, "O6": {"Vzz_1e21_V_per_m2": -1.03, "asymmetry": 0.57, "isotope": "17O", "quadrupole_coupling_size_MHz": 0.638, "highest_NQR_line_MHz": 0.181}}}, "ground_state": {"method": "r²SCAN", "program": "dft", "energy_above_hull_meV_per_atom": 0, "magnetic_order": "none"}, "notes_on_the_results": {"notes": ["Where the asymmetry is near 1, Vzz's sign and axis say little."]}, "run_times": {"this_property": ["r²SCAN single point with electric field gradients (48 atoms, 96 k-points): 12 s on 16 vCPUs (AMD EPYC)."]}}